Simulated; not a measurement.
{"formula": "ReHCl6", "space_group": "P-1", "property": "Bader charges", "method": {"name": "r²SCAN+rVV10, with Bader's analysis of the density", "program": "our DFT code", "known_error": "In our tests on over 100 crystals, our DFT code's and VASP's mean charges of an element differed by 0.01 e in the median, and by about 0.3 e at most, in perchlorates, where our DFT code's match a calculation with all the electrons."}, "notes": ["A Bader charge is not an oxidation state: in a salt it's usually smaller, and in an alloy it also counts how the atoms share the space.", "Our own script averages the atoms' charges, and gives any maximum of the density on a bond between two like atoms of a non-metal or metalloid to those atoms.", "The values leave out spin–orbit coupling.", "The remaining notes are on the crystal's structure and ground state.", "Without a U, the gap in r²SCAN+rVV10 of a compound with moments on an open d shell can be several times too narrow.", "The magnetic orders were compared without spin–orbit coupling, which is strong on Re, and can change which is lowest.", "r²SCAN+rVV10 can choose the wrong magnetic order, or give one to a crystal that really has none."], "values": {"mean_charges_e": {"Re": 1.98, "H": 0.42, "Cl": -0.4}, "mean_basin_volumes_Å3": {"Re": 12.5, "H": 2.5, "Cl": 27.3}}, "structure": {"cell": {"a": 6.106, "b": 6.087, "c": 6.422, "alpha": 64.27, "beta": 65.58, "gamma": 59.19}, "sites": [["Re", "1a", 0, 0, 0], ["H", "1d", 0.5, 0, 0], ["Cl", "2i", 0.0923, 0.7722, 0.7501], ["Cl", "2i", 0.2275, 0.6124, 0.2448], ["Cl", "2i", 0.396, 0.0727, 0.7842]], "relaxed_in": "r²SCAN+rVV10", "starting_structure": "a calculated one from the Alexandria database"}, "ground_state": {"method": "r²SCAN+rVV10", "program": "our DFT code", "energy_above_hull_meV_per_atom": 15, "magnetic_order": "antiferromagnetic"}, "repeats": [{"of": "Bader's analysis", "report": ["The program critic2 divided VASP's r²SCAN+rVV10 density of our DFT code's structure among the atoms by Bader's method.", "Bader charges, in e, as each element's mean: Re +1.95, H +0.42 and Cl −0.40."]}], "run_times": {"this_property": ["Our DFT code, r²SCAN+rVV10 single point with Bader charges (16 atoms, 105 k-points, spin-polarised): 49 s on 16 vCPUs (Intel Xeon)."]}}